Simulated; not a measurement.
{"formula": "Cu5CdBr12", "space_group": "C2/m", "property": "electric field gradients and quadrupole couplings", "method": {"name": "r²SCAN+U+rVV10 (U = 3 eV on Cu)", "program": "dft", "known_error": "In our tests on 74 crystals, none a known magnet or with a U, 83 quadrupole couplings lay typically 10% from the measured ones, but small ones can be far off, and in four salts with nearly degenerate d orbitals Fe's Mössbauer splittings were mostly 1.6 to 3 times too large."}, "notes": ["The gradients are for atoms at rest. Vzz is the tensor's principal value of largest size. A coupling is the size of eQVzz/h, for the isotope's tabulated quadrupole moment Q (Stone, IAEA, INDC(NDS)-0833, 2021). A site's number counts its element's sites in the structure's order.", "The gradients are those of the magnetic state, whose order, uneven filling of the orbitals or slight distortion can give a site a gradient or an asymmetry that the structure's symmetry forbids. Where it makes a site's atoms differ, the largest is given. An NQR line leaves out the hyperfine field of that order, which would split it.", "The remaining notes are on the crystal's structure and ground state.", "A non-collinear magnetic order, of which none was calculated, may be lower.", "In our tests on five chlorides and bromides, the gap in r²SCAN with a U was up to 1.5 eV too narrow.", "r²SCAN+U+rVV10 can choose the wrong magnetic order, or give one to a crystal that really has none."], "caution": "Some of these results are doubtful; see the notes after them.", "structure": {"cell": {"a": 7.032, "b": 10.688, "c": 12.452, "beta": 79.02}, "sites": [["Cu", "2a", 0, 0, 0], ["Cu", "4g", 0, 0.3328, 0], ["Cu", "4h", 0, 0.1661, 0.5], ["Cd", "2d", 0, 0.5, 0.5], ["Br", "4i", 0.1669, 0, 0.3833], ["Br", "4i", 0.4254, 0, 0.8805], ["Br", "8j", 0.078, 0.1667, 0.1181], ["Br", "8j", 0.1779, 0.318, 0.373]], "relaxed_in": "r²SCAN+U+rVV10 (U = 3 eV on Cu)", "starting_structure": "a calculated one from the Alexandria database"}, "values": {"sites": {"Cu1": {"Vzz_1e21_V_per_m2": -10.1, "asymmetry": 0.07, "Vzz_axis": "at 90° to its shortest bond (to Br)", "isotope": "63Cu", "quadrupole_coupling_size_MHz": 54.0, "highest_NQR_line_MHz": 27.0}, "Cu2": {"Vzz_1e21_V_per_m2": -10.9, "asymmetry": 0.06, "Vzz_axis": "at 89° to its shortest bond (to Br)", "isotope": "63Cu", "quadrupole_coupling_size_MHz": 57.9, "highest_NQR_line_MHz": 29.0}, "Cu3": {"Vzz_1e21_V_per_m2": -11.2, "asymmetry": 0.06, "Vzz_axis": "at 90° to its shortest bond (to Br)", "isotope": "63Cu", "quadrupole_coupling_size_MHz": 59.7, "highest_NQR_line_MHz": 29.9}, "Cd": {"Vzz_1e21_V_per_m2": 12.5, "asymmetry": 0.11}, "Br1": {"Vzz_1e21_V_per_m2": -16.9, "asymmetry": 0.24, "isotope": "79Br", "quadrupole_coupling_size_MHz": 126, "highest_NQR_line_MHz": 63.8}, "Br2": {"Vzz_1e21_V_per_m2": -24.0, "asymmetry": 0.54, "isotope": "79Br", "quadrupole_coupling_size_MHz": 179, "highest_NQR_line_MHz": 93.6}, "Br3": {"Vzz_1e21_V_per_m2": -24.6, "asymmetry": 0.3, "isotope": "79Br", "quadrupole_coupling_size_MHz": 184, "highest_NQR_line_MHz": 93.3}, "Br4": {"Vzz_1e21_V_per_m2": -19.2, "asymmetry": 0.84, "isotope": "79Br", "quadrupole_coupling_size_MHz": 143, "highest_NQR_line_MHz": 79.7}}}, "ground_state": {"method": "r²SCAN+U+rVV10", "program": "dft", "energy_above_hull_meV_per_atom": 18, "magnetic_order": "antiferromagnetic"}, "notes_on_the_results": {"notes": ["By Löwdin's projections, Cu1's d orbitals hold 9.54 electrons, and dxy + dx²−y² − (dxz + dyz)/2 − dz² is −0.42, with z along the axis of Vzz; Cu2's d orbitals hold 9.53 electrons, and dxy + dx²−y² − (dxz + dyz)/2 − dz² is −0.43, with z along the axis of Vzz; Cu3's d orbitals hold 9.54 electrons, and dxy + dx²−y² − (dxz + dyz)/2 − dz² is −0.43, with z along the axis of Vzz. These counts move charge from anions to cations, so they compare only between sites with like neighbours, and to about 0.03 electron. A positive imbalance makes Vzz more positive, but uneven p orbitals, which aren't counted, often outweigh it.", "Where the asymmetry is near 1, Vzz's sign and axis say little.", "The remaining notes are on the crystal's structure and ground state.", "The crystal's relaxation moved far from the starting structure.", "The electrons with a U may settle in several states, and this is the lowest that a search found in this cell."]}, "run_times": {"this_property": ["r²SCAN+U+rVV10 single point with electric field gradients (36 atoms, 48 k-points, spin-polarised): 94 s on 16 vCPUs (Intel Xeon).", "r²SCAN+U+rVV10 single point (36 atoms, 48 k-points, spin-polarised): 87 s on 16 vCPUs (AMD EPYC).", "Together these used 48 vCPU-minutes."]}}